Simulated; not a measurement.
{"formula": "Ga2SiSe", "space_group": "I-42d", "property": "point defect", "of": {"defect": "F on Se's site"}, "method": {"name": "HSE06 supercell at one k-point, with the atoms held where r²SCAN left them after a search in PBEsol, and corrected for its size", "program": "VASP 6.6.1, with our DFT code for the band gap and the permittivities, and pydefect 0.10.1 for the correction"}, "notes": ["Charges from +1 to −1 were calculated, in a supercell of 48 atoms whose images lie 10.7 Å apart. There, at one mean-value k-point, away from Γ, VASP relaxed twelve defect structures with PBEsol, and then, with r²SCAN, the best at each charge that the defect held. A relaxation stops, often at its first step in the second functional, once it is predicted to gain under 4 meV more in the first or 8 meV in the second, and that gain is counted. One that runs out of steps may have up to 50 meV left. The size correction (after Kumagai and Oba) uses a static permittivity of 14.1 to 14.6 by axis.", "Only the nearest neighbours are listed, so longer bonds may be left out.", "The remaining notes are on the crystal's structure and ground state.", "The gap in r²SCAN is typically 20 to 30% too narrow, by our tests."], "structure": {"cell": {"a": 5.679, "c": 11.481}, "sites": [["Ga", "8d", 0.2233, 0.25, 0.125], ["Si", "4a", 0, 0, 0], ["Se", "4b", 0, 0, 0.5]], "relaxed_in": "r²SCAN", "starting_structure": "a calculated one from the Alexandria database"}, "values": {"host_band_gap_eV": 1.75, "stable_charges": [1, -1], "transition_levels": [{"charges": "+1/-1", "above_valence_band_eV": 1.08, "below_conduction_band_eV": 0.67}]}, "ground_state": {"method": "r²SCAN", "program": "our DFT code", "energy_above_hull_meV_per_atom": 37, "magnetic_order": "none"}, "notes_on_the_results": {"notes": ["VASP then ran HSE06 on three of the defect's structures and on the perfect cell, with the atoms held. Those are the states that were stable in r²SCAN or might become so, and the hybrid hasn't tested any other charge. The valence-band top is the perfect cell's highest level, moved by r²SCAN's step from its k-point to the true top, and the gap of 1.8 eV is HSE06's by our DFT code.", "As the Fermi level rises through the gap, the defect's charge goes from +1 to −1. (+1/−1) lies 1.08 eV above the valence-band top and 0.67 eV below the conduction-band bottom. It takes more than one electron at once (negative U), and there the charge 0 lies 0.23 eV higher.", "Counting from the valence-band top, the study from r²SCAN's energies, in the same gap, has (+1/−1) at 0.98 eV.", "At a charge of +1, it has 2 Ga at 2.01 to 2.07 Å, where Se had 4 Ga at 2.56 Å (of which 2 Ga are now 3.43 to 3.50 Å away), and lies 0.8 Å off the site. At a charge of −1, it has 2 Ga at 2.04 Å, where Se had 4 Ga at 2.56 Å (of which 2 Ga are now 3.05 Å away), and lies 1.2 Å off the site, and 2 Ga atoms have moved 0.6 to 0.7 Å towards the defect's site."], "on_the_method": {"known_error": "Twenty donors' levels were 0.13 eV from measured ones on average, but the eight deeper than 0.1 eV were 0.3 off and the worst 1.2."}}, "run_times": {"this_property": ["Our DFT code, r²SCAN single point (8 atoms, 75 k-points): 6 s on 4 vCPUs (AMD EPYC).", "Our DFT code, HSE06 single point with band energies (8 atoms, 75 k-points, bands at 2 k-points): 37 s on 16 vCPUs (AMD EPYC).", "Our DFT code, r²SCAN single point with band energies (8 atoms, 5×5×5 k-mesh, bands at 4 k-points): 9 s on 4 vCPUs (AMD EPYC).", "Our DFT code, r²SCAN DFPT Γ-point phonons, permittivity and Born charges with their ground state (8 atoms, 147 k-points, further k-points of its own for the field's response): 42 s on 16 vCPUs (AMD EPYC).", "pydefect, finite-size charge corrections, 12 runs: 2 to 3 s each on 4 vCPUs (AMD EPYC), summing to 26 s.", "Its runs, timed or not, include those on the perfect crystal, and the semilocal search for the defect's structures."]}}